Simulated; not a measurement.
{"formula": "Zr2Ru12Si7", "space_group": "P-6", "property": "Bader charges", "method": {"name": "r²SCAN, with Bader's analysis of the density", "program": "our DFT code", "known_error": "In our tests on over 100 crystals, our DFT code's and VASP's mean charges of an element differed by 0.01 e in the median, and by about 0.3 e at most, in perchlorates, where our DFT code's match a calculation with all the electrons."}, "notes": ["Sites are numbered by element in the order of the structure's list, and are given only where an element's atoms differ by 0.05 e or more.", "A Bader charge is not an oxidation state: in a salt it's usually smaller, and in an alloy it also counts how the atoms share the space.", "Our own script averages the atoms' charges, and gives any maximum of the density on a bond between two like atoms of a non-metal or metalloid to those atoms.", "Electrons between the atoms, as in an electride, count as an atom's unless the density has a maximum there."], "values": {"mean_charges_e": {"Zr": 1.78, "Ru": -0.69, "Si": 0.67}, "charges_of_unlike_sites_e": {"Ru1": -0.98, "Ru2": -0.82, "Ru3": -0.79, "Ru4": -0.15, "Si1": 1.08, "Si2": 0.66, "Si3": 0.53}, "mean_basin_volumes_Å3": {"Zr": 14.2, "Ru": 16.5, "Si": 10.5}}, "structure": {"cell": {"a": 9.446, "c": 3.887}, "sites": [["Zr", "1a", 0, 0, 0], ["Zr", "1d", "1/3", "2/3", 0.5], ["Ru", "3j", 0.0967, 0.3943, 0], ["Ru", "3j", 0.3872, 0.2107, 0], ["Ru", "3k", 0.0503, 0.7699, 0.5], ["Ru", "3k", 0.5548, 0.1223, 0.5], ["Si", "1e", "2/3", "1/3", 0], ["Si", "3j", 0.081, 0.6293, 0], ["Si", "3k", 0.2656, 0.0429, 0.5]], "relaxed_in": "r²SCAN", "starting_structure": "a calculated one from the Alexandria database"}, "ground_state": {"method": "r²SCAN", "program": "our DFT code", "energy_above_hull_meV_per_atom": 70, "magnetic_order": "none"}, "run_times": {"this_property": ["Our DFT code, r²SCAN single point with Bader charges (21 atoms, 351 k-points): 51 s on 16 vCPUs (AMD EPYC)."]}}